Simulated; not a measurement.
{"formula": "ZnGaAlO4", "space_group": "Imma", "property": "orbital make-up of the electronic states", "method": {"name": "r²SCAN, with Löwdin's projections of the states", "program": "our DFT code", "known_error": "In our tests on 61 crystals, our DFT code and VASP agreed within 0.05 eV on a centre and 1 point on a share nine times in ten, but another choice of orbitals often changes a share by 10 to 60% of itself, and typically moves a centre by 0.1 eV, or by 0.3 for an early metal's d and 0.7 for a metal's p."}, "notes": ["Our DFT code projects the states on free atoms' orbitals, made orthogonal by Löwdin's method, and our own script averages over energy, so counts and shares are approximate.", "A shell's centre is the mean energy of the middle 80% of its filled states, over all its element's atoms, and its marks are the means around their 10% and 90% points. Its count includes its share of the bonds, so a formally empty shell has one too.", "What a shell has below the lowest energy that is counted, as in the 2s bands of N, O and F, is left out, so its count can be short.", "In our tests against measurement (in arXiv:1505.05245 and arXiv:2007.11150), r²SCAN put the d states of Zn and Cd 1.6 to 3.2 eV too high.", "Energies are from the valence-band top, and states are counted down to −12 eV, or −17 for Zn 3d and Ga 4s. A shell may have gaps between its marks, so its centre is a mean and needn't be a level. Weight in a distant band can pull a mark far out, and the centre too.", "The shares of the highest filled and the lowest empty state are means over any states that are degenerate with them. Those within 0.3 eV can differ, since a flatter band nearby can outweigh that state.", "The remaining notes are on the crystal's structure and ground state.", "The gap in r²SCAN is typically 20 to 30% too narrow, by our tests."], "caution": "Some of these results are doubtful; see the notes after them.", "values": {"filled_shells": {"Zn 3d": {"electrons_per_atom": 9.9, "centre_eV": -3.79, "lower_mark_eV": -5.1, "upper_mark_eV": -1.5}, "Ga 4s": {"electrons_per_atom": 0.5, "centre_eV": -5.49, "lower_mark_eV": -6.3, "upper_mark_eV": -3.0}, "Ga 4p": {"electrons_per_atom": 0.7, "centre_eV": -3.54, "lower_mark_eV": -5.5, "upper_mark_eV": -1.5}, "Al 3p": {"electrons_per_atom": 0.6, "centre_eV": -3.5, "lower_mark_eV": -5.5, "upper_mark_eV": -1.5}, "O 2p": {"electrons_per_atom": 5.1, "centre_eV": -2.56, "lower_mark_eV": -5.6, "upper_mark_eV": -0.4}}, "shares_within_0.3_eV_of_the_valence_band_top_percent": {"O 2p": 86, "Zn 3d": 11, "the rest": 3}, "shares_within_0.3_eV_of_the_conduction_band_bottom_percent": {"Ga 4s": 19, "O 2p": 6, "Ga 4p": 1, "Al 3p": 1, "the rest": 74}, "shares_of_the_highest_filled_state_percent": {"O 2p": 87, "Zn 3d": 11, "the rest": 2}, "shares_of_the_lowest_empty_state_percent": {"Ga 4s": 19, "O 2p": 3, "the rest": 78}}, "structure": {"cell": {"a": 5.76, "b": 5.835, "c": 8.22}, "sites": [["Zn", "4e", 0, 0.25, 0.6266], ["Ga", "4a", 0, 0, 0], ["Al", "4c", 0.25, 0.25, 0.25], ["O", "8h", 0, 0.0309, 0.2414], ["O", "8i", 0.2298, 0.25, 0.0176]], "relaxed_in": "r²SCAN", "starting_structure": "a calculated one from the Alexandria database"}, "ground_state": {"method": "r²SCAN", "program": "our DFT code", "energy_above_hull_meV_per_atom": 7, "magnetic_order": "none"}, "notes_on_the_results": {"notes": ["The rest of the states lies in shells that aren't named, such as most elements' outer s, or in no orbital, as between the atoms. At the conduction-band bottom it is so large that the named shells are a poor description. Most metals' empty p shells aren't projected on, so their neighbours' counts and shares take in part of that weight."]}, "run_times": {"this_property": ["Our DFT code, r²SCAN single point with density of states (14 atoms, 6×6×6 k-mesh, 14×14×14 k-mesh for the density of states): 11 s on 16 vCPUs (AMD EPYC)."]}}